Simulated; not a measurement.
{"formula": "ZrNi2Si2", "space_group": "P4/nmm", "property": "electric field gradients and quadrupole couplings", "method": {"name": "r²SCAN", "program": "our DFT code", "known_error": "In our tests on 74 crystals, 83 quadrupole couplings of various elements lay typically 10% from the measured ones, and within 25% four times in five, though small ones can be far off."}, "notes": ["The gradients are for atoms at rest. Vzz is the tensor's principal value of largest size. A coupling is the size of eQVzz/h, for the isotope's tabulated quadrupole moment Q (Stone, IAEA, INDC(NDS)-0833, 2021). A site's number counts its element's sites in the structure's order."], "caution": "Some of these results are doubtful; see the notes after them.", "structure": {"origin_choice": 2, "cell": {"a": 3.823, "c": 9.241}, "sites": [["Zr", "2c", 0.25, 0.25, 0.252], ["Ni", "2a", 0.75, 0.25, 0], ["Ni", "2c", 0.25, 0.25, 0.6264], ["Si", "2b", 0.75, 0.25, 0.5], ["Si", "2c", 0.25, 0.25, 0.867]], "relaxed_in": "r²SCAN", "starting_structure": "a calculated one from the Alexandria database"}, "values": {"sites": {"Zr": {"Vzz_1e21_V_per_m2": 3.32, "asymmetry": 0.0, "isotope": "91Zr", "quadrupole_coupling_size_MHz": 14.1, "highest_NQR_line_MHz": 4.24}, "Ni1": {"Vzz_1e21_V_per_m2": -0.59, "asymmetry": 0.0, "Vzz_axis": "along c", "isotope": "61Ni", "quadrupole_coupling_size_MHz": 2.31, "highest_NQR_line_MHz": 1.16}, "Ni2": {"Vzz_1e21_V_per_m2": 2.28, "asymmetry": 0.0, "Vzz_axis": "along c (towards a neighbouring Si)", "isotope": "61Ni", "quadrupole_coupling_size_MHz": 8.92, "highest_NQR_line_MHz": 4.46}, "Si1": {"Vzz_1e21_V_per_m2": -2.49, "asymmetry": 0.0}, "Si2": {"Vzz_1e21_V_per_m2": -0.09, "asymmetry": 0.0}}}, "ground_state": {"method": "r²SCAN", "program": "our DFT code", "energy_above_hull_meV_per_atom": 11, "magnetic_order": "none"}, "notes_on_the_results": {"notes": ["By Löwdin's projections, Ni1's d orbitals hold 8.88 electrons, and dxy + dx²−y² − (dxz + dyz)/2 − dz² is +0.03, with z along the axis of Vzz; Ni2's d orbitals hold 8.90 electrons, and dxy + dx²−y² − (dxz + dyz)/2 − dz² is +0.02, with z along the axis of Vzz. These counts move charge from anions to cations, so they compare only between sites with like neighbours, and to about 0.03 electron. A positive imbalance makes Vzz more positive, but uneven p orbitals, which aren't counted, often outweigh it.", "The gradient at Ni1 and Ni2 is less sure than the known error says. In our repeats of gradients over 0.3 × 10²¹ V/m² that passed our other checks, our DFT code's and VASP's sizes differed by over a quarter at 17 of 48 sites of Ni and 12 of 44 of Ir, against 4% of all others.", "At Zr, Si1 and Si2, a coarser mesh of k-points may change the gradient by up to a quarter, or by 0.04 × 10²¹ V/m² where it is small.", "The remaining notes are on the crystal's structure and ground state.", "The crystal lies 11 meV per atom above another structure of this formula, a measured one (COD 1530965) in space group I4/mmm."]}, "run_times": {"this_property": ["Our DFT code, r²SCAN single point with electric field gradients (10 atoms, 2,904 k-points): 17 s on 16 vCPUs (AMD EPYC).", "Our DFT code, r²SCAN single point with electric field gradients (10 atoms, 1,440 k-points): 47 s on 4 vCPUs (Intel Xeon).", "Our DFT code, r²SCAN single point (10 atoms, 648 k-points): 30 s on 4 vCPUs (Intel Xeon).", "Together these used 9.7 vCPU-minutes."]}}